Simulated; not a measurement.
{"title": "I• breaking the Ge–Ge back bond of (*Ge)(*GeH)GeI₂, on Ge(110), with one H on each top Ge atom (after 1 HI)", "sort": "a radical's attack on a back bond", "process": "chemical etching, by neutral molecules or atoms in a vacuum, with no ions, light or solvent", "equation": "(*Ge)(*GeH)GeI₂ + I(g) → (*GeH)GeI₃ + *Ge•", "notation": "A star marks an atom that is bound to the rest of the solid, a dot a dangling bond, and (g) one molecule or atom in the gas.", "surface": "Ge(110), with one H on each top Ge atom. On the reacting Ge atom, I took the place of H. The surface had already been through (*Ge)(*GeH)₂GeI + HI(g) → (*Ge)(*GeH)GeI₂ + *GeH₂. Each earlier step gave the lowest such product that a search found, whatever its barrier.", "molecules": ["I, iodine atom"], "series": [{"series": "A radical breaks one of a surface atom's bonds (the etchant: I; the surface: Ge(110), with one H on each top Ge atom; the site: 1; the atom's end groups: I₂; the atom's bonds to the solid: 2; the atom that the radical attacks: the reacting one; the earlier steps: 1 × HI; the kind of bond: one to the solid)", "what_changes": "the bond", "here": "to *Ge (a back bond)"}, {"series": "A radical breaks one of a surface atom's bonds (the etchant: I; the atom's end groups: I₂; the atom's bonds to the solid: 2; the atom that the radical attacks: the reacting one; the earlier steps: 1 × HI; the kind of bond: one to the solid)", "what_changes": "the surface and its site, and where an atom has unlike bonds the one that breaks", "here": "Ge(110), with one H on each top Ge atom; site 1; (*Ge)(*GeH)GeI₂; bond to *Ge (a back bond)"}, {"series": "A radical breaks one of a surface atom's bonds (the etchant: I; the surface: Ge(110), with one H on each top Ge atom; the site: 1; the atom's end groups at first: I; the atom that the radical attacks: the reacting one; the kind of bond: one to the solid; the earlier steps' gas: HI)", "what_changes": "the number of earlier steps on that atom, and where an atom has unlike bonds the one that breaks", "here": "1, (*Ge)(*GeH)GeI₂, bond to *Ge (a back bond)"}, {"series": "A radical breaks one of a surface atom's bonds (the etchant: X; the surface: Ge(110), with one H on each top Ge atom; the site: 1; the bond: to *Ge (a back bond); the atom's end groups: X₂; the atom's bonds to the solid: 2; the atom that the radical attacks: the reacting one; the earlier steps: 1 × HX)", "what_changes": "the halogen X", "here": "I"}], "method": {"slab": "The slab was cut from the bulk crystal, with 5 atomic layers and an H-capped back. The lowest layer and its H are held. For this record DFT relaxed all but the 24 held atoms of the slab's 86 (Ge₆₀H₂₄I₂), in a periodic cell of 12.00 by 11.31 Å at 90° (1.36 nm²) that is 25 Å high.", "dft": "Plane-wave PAW DFT, with a cutoff of 510 eV (around which the plane waves fade out), a 2×2 mesh of k-points shifted from Γ by 0.5 and 0.5 of a step, Gaussian smearing of 0.01 eV and a dipole correction. Each gas is one molecule in a box, at the same cutoff. Structures were converged on r²SCAN+rVV10's own forces, to 0.03 eV/Å unless a doubt says otherwise, by our optimiser, in which a learned potential only chooses the next point. Each energy is then a single point with a search for lower electronic states, magnetic ones included. The values in HSE06-D3(BJ), rev-vdW-DF2 and RPBE are such single points on r²SCAN+rVV10's structures, and not those methods' own minima or saddles. RPBE has no dispersion term, so can put a state that dispersion binds, as it does a large adsorbed molecule, far too high.", "search": "Paths were searched with the potential PET-MAD (PET-MAD-S 1.6, learned from r²SCAN without spin), with D3(BJ) added. From 1 choice of reacting atoms it relaxed 80 poses with the bonds half made, tried to climb from 1 of them to saddles, and drove the bonds from 26 other starts, and found 0 paths. A path, or another reaction altogether, may exist. Beside those counts, a second search from 21 new starts, with another learned potential, offered DFT no further path. Paths that begin after some other reaction were refused. Products with no other broken bond were also sought from every side of the bond. In a further try DFT led the etchant to the bond along 5 open lines, which PET-MAD had helped to choose. On a line, one of the etchant's atoms was held near points 0.2 Å apart while the rest relaxed roughly, and was then let go. Saddles were sought freely from the humps of any line that ended as asked. Of 5 starts, 3 gave the step's new bonds with no other change, and 2 took the etchant to another atom or bond. On 1 line of the former, the saddle that was found led elsewhere. That gave no whole path that could be used.", "zero_point_terms": "They are harmonic, from the vibrations of 10 atoms at and around the reacting bonds, with all the others held.", "warnings": "The optimiser's points go through the program's interface for dynamics, which can warn of a trajectory's energy whenever the search jumps to an unrelated structure. A real change of electronic state at a given structure shows against its single point, and is then listed as a doubt."}, "known_errors": ["For five abstractions of H from silanes and germane by H or Br atoms in the gas, whose measured activation energies are 0.03 to 0.22 eV, r²SCAN+rVV10 and HSE06-D3(BJ) gave no barrier, and CCSD(T) on r²SCAN+rVV10's paths was 67% too low, so all missed our mark. The highest step of one atom's removal didn't predict the measured activation energies of eight whole etches of Si and SiO₂, and missed our mark. Three of those, all by halogens or their atoms, had a stage for which no path to a stable product was found, and the other five were off by 0.8 eV on average (about 80%).", "In a random 44 steps with a whole barrier, a harder search from another seed moved that by a mean 0.04 eV (3%), and lowered no highest saddle by over 0.05 eV, but in two it found only a barrier 0.3 or 0.5 eV (5 or 48%) higher. Of eight with a partial or stray path, it lowered one by 1.05 eV (75% of those barriers' mean). Of 11 with no barrier, it gave a saddle in one. ", "Energies are electronic ones, extrapolated to no smearing, with no zero-point, thermal or entropy terms and no spin–orbit coupling. They hold for this slab and coverage, and the slab's size wasn't varied for this case.", "A surface that earlier steps prepared may not be in its lowest form. ", "So the lack of a path doesn't show that this step is hard.", "An earlier step can leave the site far uphill, by up to 4 eV on diamond and SiC and about 1 eV on H-ended (110) faces of Si and Ge. The next step can relieve that strain, which may then be half or more of its reaction energy."], "doubts": ["Semilocal DFT spreads an unpaired electron too widely, which usually lowers a radical's barriers, and can remove them.", "Spin–orbit coupling is left out. It lowers a free halogen atom more than a bound one, so energies from the gas are too low, slightly for Cl and most for I."], "reacting_bonds": {"mechanism_searched": "The radical binds to the reacting Ge atom, and the bond parts. An attack on the bond's other atom is another step.", "where_the_product's_search_began": "directly", "bonds_to_form": ["Ge49–I87"], "bonds_to_break": ["Ge49–Ge45"]}, "outcome": "No path for this step was found, so the barrier is unknown. The search ended thus: “The search with the potential found no path.” The product is the lowest that a separate search with the potential found, relaxed by DFT. One line along which DFT led the etchant did end with the step's bonds made and parted, though it gave no saddle that leads there. In r²SCAN+rVV10 its rough points rose by up to 0.34 eV, and its top lay at -0.30 eV from the reactants apart. So from that line's start the barrier is probably no higher than that rise.", "values": [{"quantity": "barrier", "definition": "No path was found.", "eV": null}, {"quantity": "reaction energy", "definition": "The energy of the surface after the step less that of the reactants apart. It's negative where the step releases energy.", "eV": {"r²SCAN+rVV10": -2.1, "HSE06-D3(BJ)": -2.06, "rev-vdW-DF2": -2.07, "RPBE": -1.98}, "agreement": "The slab's 3 methods with dispersion agree on the sign, and span 0.04 eV, or 2% of r²SCAN+rVV10's value. RPBE, without dispersion, has the same sign as r²SCAN+rVV10.", "zero_point_term_to_add_eV": {"r²SCAN+rVV10": 0.02}}], "states": {"about": "All of these are r²SCAN+rVV10's, unless a key names another method. An atom's number is its place in the cell, and a bonded neighbour is any atom within about 1.3 times the sum of the covalent radii, which at a saddle can be a mere contact. Energies count from the surface before the step, with any arriving gas far away. Stiff vibrations are the harmonic ones above 1300 cm⁻¹, of the atoms around the reacting bonds alone. Bader's charges are left out where their basins were doubtful, and on a slab with covalent bonds between like atoms, where their signs can mislead. Löwdin's are on another scale, and are too positive by the electrons that their orbitals miss, as their mean shows. Atoms' moments are Hirshfeld's. A slab's gap and edges are those of the whole thin slab at its k-points, surface states and underside included, so they aren't the material's own. Those points omit Γ, so they can overstate even the slab's gap, and serve only to compare states. The dipole is the whole cell's, and is positive where its positive end is on top.", "in_order": [{"state": "the surface before the step", "is": "a minimum", "lengths_Å": {"Ge49–Ge45": 2.67}, "stiff_vibrations_per_cm": [2052], "bonded_neighbours_Å": {"Ge45": "Ge39 2.45, Ge37 2.47, Ge28 2.56, Ge49 2.67", "Ge49": "Ge57 2.49, Ge45 2.67, I85 2.61, I84 2.68"}, "loewdin_charges_e": {"Ge45": 0.03, "Ge49": 0.22, "mean of all atoms": 0.03}, "gap_eV": {"r²SCAN+rVV10": 1.12, "HSE06-D3(BJ)": 1.51}, "band_edges_from_the_vacuum_eV": {"r²SCAN+rVV10": {"highest_filled": -5.38, "lowest_empty": -4.26}, "HSE06-D3(BJ)": {"highest_filled": -5.57, "lowest_empty": -4.06}}, "dipole_e_Å": -0.34}, {"state": "the arriving gas", "is": "an atom of I", "bonded_neighbours_Å": {"I87": "none"}, "loewdin_charges_e": {"I87": 0.01, "mean of all atoms": 0.01}, "moments_muB": {"molecule": 1.0, "I87": 1.0}}, {"state": "the surface after the step", "is": "a minimum", "energy_eV": -2.1, "lengths_Å": {"Ge49–I87": 2.56, "Ge49–Ge45": 5.05}, "stiff_vibrations_per_cm": [2030], "bonded_neighbours_Å": {"Ge45": "Ge39 2.44, Ge28 2.44, Ge37 2.44", "Ge49": "Ge57 2.48, I85 2.55, I84 2.55, I87 2.56", "I87": "Ge49 2.56"}, "loewdin_charges_e": {"Ge45": 0.0, "Ge49": 0.31, "I87": -0.1, "mean of all atoms": 0.03}, "moments_muB": {"cell": 1.0, "Ge45": 0.48}, "gap_eV": {"r²SCAN+rVV10": 0.8, "HSE06-D3(BJ)": 1.14}, "band_edges_from_the_vacuum_eV": {"r²SCAN+rVV10": {"highest_filled": -5.31, "lowest_empty": -4.51}, "HSE06-D3(BJ)": {"highest_filled": -5.49, "lowest_empty": -4.35}}, "dipole_e_Å": -0.38}]}, "structures": {"about": "Positions in Å of the reacting groups and the atoms that hold them, with the vacuum along +z. The minima and saddles are r²SCAN+rVV10's. The slab is periodic in its plane, so two bonded atoms may be printed a cell apart.", "the surface before the step": "Ge28 6.01 1.39 11.40; Ge37 4.01 -1.43 13.31; Ge39 8.06 -1.49 13.27; Ge45 6.07 -0.08 13.49; Ge49 6.56 0.98 15.89; Ge57 8.13 2.83 15.35; I84 8.13 -0.02 17.82; I85 4.66 1.00 17.67", "the surface after the step": "Ge28 5.99 1.40 11.25; Ge37 4.02 -1.42 13.23; Ge39 8.01 -1.41 13.24; Ge45 6.01 0.00 13.25; Ge49 7.25 2.42 17.49; Ge57 8.42 3.09 15.41; I84 5.95 0.23 17.47; I85 5.87 4.14 18.76; I87 9.26 2.05 19.04"}, "run_times": ["r²SCAN+rVV10 relaxation, with the learned potential PET-MAD choosing the steps, 9 runs (84 to 87 atoms): 80 to 736 s each on 16 vCPUs (AMD EPYC, AMD EPYC 9755, Intel Xeon).", "r²SCAN+rVV10 single point, with a search for lower electronic states, 9 runs (84 to 87 atoms): 170 to 729 s each on 16 vCPUs (AMD EPYC, AMD EPYC 9755, Intel Xeon, Intel Xeon 6975P-C, Intel Xeon Platinum 8259CL).", "search for the lowest product with the learned potential PET-MAD and D3(BJ), 3 runs (86 to 87 atoms): 163 to 272 s each on 16 vCPUs (AMD EPYC).", "r²SCAN+rVV10 relaxation of a molecule in the DFT code, with the learned potential PET-MAD choosing the steps, 2 runs (1 to 2 atoms): 13 to 49 s each on 8 vCPUs (AMD EPYC).", "r²SCAN+rVV10 single point of a molecule in the DFT code, with a search for lower electronic states, 2 runs (1 to 2 atoms): 13 to 74 s each on 8 vCPUs (AMD EPYC).", "relaxations with the learned potential PET-MAD and D3(BJ) (86 atoms): 168 s on 8 vCPUs (AMD EPYC).", "search for the step's paths with the learned potential PET-MAD and D3(BJ), 2 runs (87 atoms): 562 to 2,500 s each on 16 vCPUs (AMD EPYC, Intel Xeon).", "starts for a second search with the learned potential PET-MAD and D3(BJ), 2 runs (87 atoms): 192 to 195 s each on 8 vCPUs (AMD EPYC).", "searches for saddles and their ends with a learned potential, and not DFT, 2 runs (87 atoms): 20 to 117 s each on one shared H100.", "rev-vdW-DF2 single point of a molecule in the DFT code, with a search for lower electronic states (1 atoms): 57 s on 8 vCPUs (AMD EPYC).", "RPBE single point of a molecule in the DFT code, with a search for lower electronic states (1 atoms): 26 s on 8 vCPUs (AMD EPYC).", "HSE06-D3(BJ) single point of a molecule in the DFT code, with a search for lower electronic states (1 atoms): 38 s on 8 vCPUs (AMD EPYC).", "rev-vdW-DF2 single point, with a search for lower electronic states, 3 runs (86 to 87 atoms): 244 to 441 s each on 16 vCPUs (Intel Xeon).", "RPBE single point, with a search for lower electronic states, 3 runs (86 to 87 atoms): 144 to 242 s each on 16 vCPUs (AMD EPYC, Intel Xeon).", "HSE06-D3(BJ) single point, with a search for lower electronic states, 3 runs (86 to 87 atoms): 25 to 33 s each on one H100.", "r²SCAN+rVV10 force constants by finite differences in the DFT code, 4 runs (86 to 87 atoms): 566 to 2,371 s each on 16 vCPUs (AMD EPYC, Intel Xeon).", "r²SCAN+rVV10 force constants by finite differences in the DFT code (1 atoms): 93 s on 8 vCPUs (AMD EPYC).", "search for open lines to the bond with the learned potential PET-MAD and D3(BJ) (87 atoms): 560 s on 16 vCPUs (AMD EPYC).", "r²SCAN+rVV10 search for a direct attack in the DFT code, with the learned potential PET-MAD choosing the steps, 5 runs (87 atoms): 2,311 to 15,004 s each on 16 vCPUs (AMD EPYC, Intel Xeon).", "search for an intact product with the learned potential PET-MAD and D3(BJ) (87 atoms): 205 s on 16 vCPUs (Intel Xeon)."]}